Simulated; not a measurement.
{"material": "amorphous Zr₀.₆Mg₀.₄O₁.₆ on GaN", "family": "amorphous insulators on GaN and silicon carbide", "design": {"channel": "GaN", "host": "Zr", "guest": "Mg", "share": 0.4, "nitrogen": 0}, "what": "one periodic stack of amorphous Zr₀.₆Mg₀.₄O₁.₆ and GaN(0001), with two interfaces", "formula": "Ga120Mg18Zr27H18N120O81", "method": "Quenched from the melt with the learned potential PET-MAD, and partly relaxed in r²SCAN with the channel's inner planes held. The barriers use this stack's line-up, HSE06 edges for the channel, and dielectric-dependent PBE0 edges for the vibrating glass. The channel is two mirrored halves, whose backs are capped with hydrogen and face each other across a gap.", "check_against_measurements": {"summary": "Barriers for holes were compared with 18 photoemission values from three groups, mostly of simple oxides on GaN. A change of insulator within one group's values was 0.63 eV off, against 1.03 eV for predicting no change, but among the metal oxides alone it was hardly better than predicting no change. Barriers for electrons failed the same check (1.6 eV off, no better than no change), and oxynitrides, the interface's own dipole and the other properties are unchecked.", "properties": {"barrier for holes": {"bar": "missed, with an error in a change of 0.63 eV, where 0.5 was allowed and predicting no change gives 1.03", "least_change_taken_as_resolved": "0.65 eV"}}, "failed": {"barrier for electrons": "an error in a change of 1.63 eV, against a bar of 0.50 and 1.60 for predicting no change"}}, "known_limit": "Against 12 measured cases on GaN and SiC, ten of this method's conduction edges were within about 0.8 eV, as often high as low. MgO's was about 3 eV too low, and that of an oxide of Al and Ti 1.5 eV too high. So a change in the barrier for electrons between insulators was no better than predicting none.", "caveats": ["By our own rule, a cell is partly crystallised if its cations' strongest Bragg peak is over half a perfect crystal's. Glassy ones have 0.15 to 0.4 of it, and some lie between.", "The hybrid's gaps of these glasses can miss those of real films by about 2 eV either way. Silica's is 9.9 eV against a measured 8.9 (Afanas'ev and Stesmans, 2000), and MgO's barriers on GaN are 2.3 eV for holes and 0.1 for electrons, against a measured 1.2 and 2.8 (Supardan and colleagues, 2019)."], "against_photoemission": "This very pair wasn't compared. In the check's ZrO₂ on GaN, the insulator's conduction edge over the channel's valence edge is 0.32 eV below one group's measured value, and the barrier for holes is 0.75 eV above one group's measured value. This design may miss by another amount.", "quench_ps": 13.8, "partly_crystallised": false, "strongest_bragg_peak_of_the_cations": 0.393, "barriers_ev": {"electrons": 1.914, "holes": 0.935}, "r2scan_gap_at_one_k_point_ev": 2.302, "largest_force_left_ev_angstrom": 0.073, "structure_from_learned_potential": {"lattice_angstrom": [[9.567, 5.524, 0.0], [-9.567, 5.524, 0.0], [0.0, 0.0, 46.965]], "sites_fractional": [["Ga", 0.0043, 0.5076, 0.5991], ["Ga", 0.1665, 0.8401, 0.5968], ["Ga", 0.998, 0.0019, 0.5982], ["Ga", 0.1672, 0.3389, 0.5979], ["Ga", 0.3328, 0.6721, 0.5932], ["Ga", 0.3351, 0.1696, 0.5981], ["Ga", 0.5004, 0.5031, 0.5972], ["Ga", 0.6685, 0.8359, 0.597], ["Ga", 0.5006, 0.0008, 0.5986], ["Ga", 0.6683, 0.3378, 0.5972], ["Ga", 0.8358, 0.6714, 0.5982], ["Ga", 0.8315, 0.1668, 0.5946], ["N", 0.1641, 0.6724, 0.5828], ["N", 0.3365, 0.0043, 0.5842], ["N", 0.1675, 0.1704, 0.5855], ["N", 0.333, 0.5017, 0.5834], ["N", 0.504, 0.839, 0.5831], ["N", 0.5, 0.335, 0.5836], ["N", 0.6683, 0.6681, 0.584], ["N", 0.8336, 0.0004, 0.5826], ["N", 0.6635, 0.1684, 0.5837], ["N", 0.8366, 0.5045, 0.5849], ["N", 0.9992, 0.838, 0.5835], ["N", 0.0011, 0.3395, 0.5842], ["Ga", 0.1651, 0.6671, 0.5416], ["Ga", 0.3342, 0.0006, 0.5424], ["Ga", 0.1667, 0.1669, 0.5428], ["Ga", 0.3334, 0.4993, 0.5418], ["Ga", 0.5016, 0.8353, 0.5417], ["Ga", 0.4999, 0.3331, 0.5422], ["Ga", 0.6672, 0.6668, 0.5423], ["Ga", 0.8335, 0.9994, 0.5417], ["Ga", 0.6654, 0.1665, 0.5421], ["Ga", 0.8342, 0.5008, 0.5427], ["Ga", 0.9997, 0.8339, 0.5422], ["Ga", 0.0007, 0.3351, 0.5423], ["N", 0.0, 0.5, 0.5285], ["N", 0.1667, 0.8333, 0.5285], ["N", 0.0, 0.0, 0.5285], ["N", 0.1667, 0.3333, 0.5285], ["N", 0.3333, 0.6667, 0.5285], ["N", 0.3333, 0.1667, 0.5285], ["N", 0.5, 0.5, 0.5285], ["N", 0.6667, 0.8333, 0.5285], ["N", 0.5, 0.0, 0.5285], ["N", 0.6667, 0.3333, 0.5285], ["N", 0.8333, 0.6667, 0.5285], ["N", 0.8333, 0.1667, 0.5285], ["Ga", 0.0, 0.5, 0.4868], ["Ga", 0.1667, 0.8333, 0.4868], ["Ga", 0.0, 0.0, 0.4868], ["Ga", 0.1667, 0.3333, 0.4868], ["Ga", 0.3333, 0.6667, 0.4868], ["Ga", 0.3333, 0.1667, 0.4868], ["Ga", 0.5, 0.5, 0.4868], ["Ga", 0.6667, 0.8333, 0.4868], ["Ga", 0.5, 0.0, 0.4868], ["Ga", 0.6667, 0.3333, 0.4868], ["Ga", 0.8333, 0.6667, 0.4868], ["Ga", 0.8333, 0.1667, 0.4868], ["N", 0.1667, 0.6667, 0.4732], ["N", 0.3333, 1.0, 0.4732], ["N", 0.1667, 0.1667, 0.4732], ["N", 0.3333, 0.5, 0.4732], ["N", 0.5, 0.8333, 0.4732], ["N", 0.5, 0.3333, 0.4732], ["N", 0.6667, 0.6667, 0.4732], ["N", 0.8333, 1.0, 0.4732], ["N", 0.6667, 0.1667, 0.4732], ["N", 0.8333, 0.5, 0.4732], ["N", 0.0, 0.8333, 0.4732], ["N", 1.0, 0.3333, 0.4732], ["Ga", 0.1667, 0.6667, 0.4315], ["Ga", 0.3333, 1.0, 0.4315], ["Ga", 0.1667, 0.1667, 0.4315], ["Ga", 0.3333, 0.5, 0.4315], ["Ga", 0.5, 0.8333, 0.4315], ["Ga", 0.5, 0.3333, 0.4315], ["Ga", 0.6667, 0.6667, 0.4315], ["Ga", 0.8333, 1.0, 0.4315], ["Ga", 0.6667, 0.1667, 0.4315], ["Ga", 0.8333, 0.5, 0.4315], ["Ga", 0.0, 0.8333, 0.4315], ["Ga", 1.0, 0.3333, 0.4315], ["N", 0.0, 0.5, 0.4179], ["N", 0.1667, 0.8333, 0.4179], ["N", 0.0, 0.0, 0.4179], ["N", 0.1667, 0.3333, 0.4179], ["N", 0.3333, 0.6667, 0.4179], ["N", 0.3333, 0.1667, 0.4179], ["N", 0.5, 0.5, 0.4179], ["N", 0.6667, 0.8333, 0.4179], ["N", 0.5, 0.0, 0.4179], ["N", 0.6667, 0.3333, 0.4179], ["N", 0.8333, 0.6667, 0.4179], ["N", 0.8333, 0.1667, 0.4179], ["Ga", 0.0, 0.5, 0.3762], ["Ga", 0.1667, 0.8333, 0.3762], ["Ga", 0.0, 0.0, 0.3762], ["Ga", 0.1667, 0.3333, 0.3762], ["Ga", 0.3333, 0.6667, 0.3762], ["Ga", 0.3333, 0.1667, 0.3762], ["Ga", 0.5, 0.5, 0.3762], ["Ga", 0.6667, 0.8333, 0.3762], ["Ga", 0.5, 0.0, 0.3762], ["Ga", 0.6667, 0.3333, 0.3762], ["Ga", 0.8333, 0.6667, 0.3762], ["Ga", 0.8333, 0.1667, 0.3762], ["N", 0.1667, 0.6667, 0.3626], ["N", 0.3333, 1.0, 0.3626], ["N", 0.1667, 0.1667, 0.3626], ["N", 0.3333, 0.5, 0.3626], ["N", 0.5, 0.8333, 0.3626], ["N", 0.5, 0.3333, 0.3626], ["N", 0.6667, 0.6667, 0.3626], ["N", 0.8333, 1.0, 0.3626], ["N", 0.6667, 0.1667, 0.3626], ["N", 0.8333, 0.5, 0.3626], ["N", 0.0, 0.8333, 0.3626], ["N", 1.0, 0.3333, 0.3626], ["H", 0.3333, 1.0, 0.3409], ["H", 0.1667, 0.1667, 0.3409], ["H", 0.3333, 0.5, 0.3409], ["H", 0.5, 0.8333, 0.3409], ["H", 0.6667, 0.6667, 0.3409], ["H", 0.6667, 0.1667, 0.3409], ["H", 0.8333, 0.5, 0.3409], ["H", 0.0, 0.8333, 0.3409], ["H", 1.0, 0.3333, 0.3409], ["Ga", 0.005, 0.4944, 0.9992], ["Ga", 0.1624, 0.823, 0.0017], ["Ga", 0.9994, 0.9965, 0.9988], ["Ga", 0.1624, 0.3255, 0.9986], ["Ga", 0.3318, 0.6649, 0.9999], ["Ga", 0.3319, 0.1637, 0.0001], ["Ga", 0.4992, 0.4993, 0.0072], ["Ga", 0.6691, 0.8317, 0.9983], ["Ga", 0.5011, 0.9986, 0.0075], ["Ga", 0.6661, 0.3302, 0.0004], ["Ga", 0.836, 0.6634, 0.9986], ["Ga", 0.8309, 0.1664, 0.9966], ["N", 0.1674, 0.6621, 0.0151], ["N", 0.3319, 0.9962, 0.0138], ["N", 0.1655, 0.1624, 0.0137], ["N", 0.3299, 0.4951, 0.0138], ["N", 0.5023, 0.8309, 0.0133], ["N", 0.4978, 0.3307, 0.0141], ["N", 0.6687, 0.6644, 0.0137], ["N", 0.8333, 0.0003, 0.0122], ["N", 0.668, 0.1645, 0.0147], ["N", 0.8351, 0.4964, 0.0128], ["N", 0.9984, 0.8308, 0.014], ["N", 0.998, 0.3261, 0.0134], ["Ga", 0.1662, 0.6656, 0.0557], ["Ga", 0.3315, 0.9994, 0.0561], ["Ga", 0.1656, 0.1661, 0.0549], ["Ga", 0.3306, 0.4987, 0.0558], ["Ga", 0.5006, 0.8311, 0.0557], ["Ga", 0.4998, 0.3316, 0.0561], ["Ga", 0.6692, 0.6683, 0.0557], ["Ga", 0.8341, 0.0013, 0.054], ["Ga", 0.6696, 0.168, 0.0561], ["Ga", 0.8347, 0.5004, 0.0545], ["Ga", 0.9993, 0.8336, 0.0552], ["Ga", 0.9994, 0.3322, 0.0546], ["N", 0.0, 0.5, 0.0689], ["N", 0.1667, 0.8333, 0.0689], ["N", 0.0, 0.0, 0.0689], ["N", 0.1667, 0.3333, 0.0689], ["N", 0.3333, 0.6667, 0.0689], ["N", 0.3333, 0.1667, 0.0689], ["N", 0.5, 0.5, 0.0689], ["N", 0.6667, 0.8333, 0.0689], ["N", 0.5, 0.0, 0.0689], ["N", 0.6667, 0.3333, 0.0689], ["N", 0.8333, 0.6667, 0.0689], ["N", 0.8333, 0.1667, 0.0689], ["Ga", 0.0, 0.5, 0.1106], ["Ga", 0.1667, 0.8333, 0.1106], ["Ga", 0.0, 0.0, 0.1106], ["Ga", 0.1667, 0.3333, 0.1106], ["Ga", 0.3333, 0.6667, 0.1106], ["Ga", 0.3333, 0.1667, 0.1106], ["Ga", 0.5, 0.5, 0.1106], ["Ga", 0.6667, 0.8333, 0.1106], ["Ga", 0.5, 0.0, 0.1106], ["Ga", 0.6667, 0.3333, 0.1106], ["Ga", 0.8333, 0.6667, 0.1106], ["Ga", 0.8333, 0.1667, 0.1106], ["N", 0.1667, 0.6667, 0.1242], ["N", 0.3333, 1.0, 0.1242], ["N", 0.1667, 0.1667, 0.1242], ["N", 0.3333, 0.5, 0.1242], ["N", 0.5, 0.8333, 0.1242], ["N", 0.5, 0.3333, 0.1242], ["N", 0.6667, 0.6667, 0.1242], ["N", 0.8333, 1.0, 0.1242], ["N", 0.6667, 0.1667, 0.1242], ["N", 0.8333, 0.5, 0.1242], ["N", 0.0, 0.8333, 0.1242], ["N", 1.0, 0.3333, 0.1242], ["Ga", 0.1667, 0.6667, 0.1659], ["Ga", 0.3333, 1.0, 0.1659], ["Ga", 0.1667, 0.1667, 0.1659], ["Ga", 0.3333, 0.5, 0.1659], ["Ga", 0.5, 0.8333, 0.1659], ["Ga", 0.5, 0.3333, 0.1659], ["Ga", 0.6667, 0.6667, 0.1659], ["Ga", 0.8333, 1.0, 0.1659], ["Ga", 0.6667, 0.1667, 0.1659], ["Ga", 0.8333, 0.5, 0.1659], ["Ga", 0.0, 0.8333, 0.1659], ["Ga", 1.0, 0.3333, 0.1659], ["N", 0.0, 0.5, 0.1795], ["N", 0.1667, 0.8333, 0.1795], ["N", 0.0, 0.0, 0.1795], ["N", 0.1667, 0.3333, 0.1795], ["N", 0.3333, 0.6667, 0.1795], ["N", 0.3333, 0.1667, 0.1795], ["N", 0.5, 0.5, 0.1795], ["N", 0.6667, 0.8333, 0.1795], ["N", 0.5, 0.0, 0.1795], ["N", 0.6667, 0.3333, 0.1795], ["N", 0.8333, 0.6667, 0.1795], ["N", 0.8333, 0.1667, 0.1795], ["Ga", 0.0, 0.5, 0.2212], ["Ga", 0.1667, 0.8333, 0.2212], ["Ga", 0.0, 0.0, 0.2212], ["Ga", 0.1667, 0.3333, 0.2212], ["Ga", 0.3333, 0.6667, 0.2212], ["Ga", 0.3333, 0.1667, 0.2212], ["Ga", 0.5, 0.5, 0.2212], ["Ga", 0.6667, 0.8333, 0.2212], ["Ga", 0.5, 0.0, 0.2212], ["Ga", 0.6667, 0.3333, 0.2212], ["Ga", 0.8333, 0.6667, 0.2212], ["Ga", 0.8333, 0.1667, 0.2212], ["N", 0.1667, 0.6667, 0.2348], ["N", 0.3333, 1.0, 0.2348], ["N", 0.1667, 0.1667, 0.2348], ["N", 0.3333, 0.5, 0.2348], ["N", 0.5, 0.8333, 0.2348], ["N", 0.5, 0.3333, 0.2348], ["N", 0.6667, 0.6667, 0.2348], ["N", 0.8333, 1.0, 0.2348], ["N", 0.6667, 0.1667, 0.2348], ["N", 0.8333, 0.5, 0.2348], ["N", 0.0, 0.8333, 0.2348], ["N", 1.0, 0.3333, 0.2348], ["H", 0.3333, 1.0, 0.2565], ["H", 0.1667, 0.1667, 0.2565], ["H", 0.3333, 0.5, 0.2565], ["H", 0.5, 0.8333, 0.2565], ["H", 0.6667, 0.6667, 0.2565], ["H", 0.6667, 0.1667, 0.2565], ["H", 0.8333, 0.5, 0.2565], ["H", 0.0, 0.8333, 0.2565], ["H", 1.0, 0.3333, 0.2565], ["Zr", 0.4448, 0.548, 0.7737], ["O", 0.2743, 0.0573, 0.6997], ["Zr", 0.1728, 0.9661, 0.9397], ["O", 0.252, 0.0616, 0.7954], ["O", 0.6649, 0.6783, 0.8138], ["O", 0.5321, 0.1726, 0.6805], ["Zr", 0.5219, 0.1205, 0.7238], ["Zr", 0.0319, 0.6832, 0.7687], ["O", 0.9276, 0.7736, 0.7498], ["O", 0.6251, 0.2839, 0.964], ["O", 0.0048, 0.9897, 0.959], ["O", 0.9513, 0.4862, 0.7558], ["O", 0.0863, 0.5489, 0.8525], ["O", 0.4806, 0.0587, 0.8117], ["O", 0.3309, 0.6415, 0.8979], ["Mg", 0.9771, 0.6414, 0.837], ["O", 0.213, 0.1241, 0.9075], ["O", 0.1567, 0.7365, 0.8043], ["Zr", 0.9253, 0.4081, 0.7106], ["O", 0.712, 0.9783, 0.8353], ["O", 0.0929, 0.6028, 0.9097], ["Zr", 0.9273, 0.0811, 0.7242], ["O", 0.2831, 0.3422, 0.7573], ["O", 0.8157, 0.1738, 0.9576], ["O", 0.4767, 0.4701, 0.8628], ["O", 0.3523, 0.8094, 0.8464], ["O", 0.3928, 0.6588, 0.6818], ["Mg", 0.6933, 0.1911, 0.656], ["Zr", 0.7319, 0.9941, 0.8807], ["Zr", 0.9251, 0.1281, 0.828], ["O", 0.6156, 0.0821, 0.7602], ["Mg", 0.3419, 0.398, 0.8315], ["O", 0.5936, 0.7893, 0.8742], ["O", 0.6677, 0.3387, 0.6368], ["Zr", 0.6878, 0.2361, 0.9293], ["Zr", 0.3293, 0.9896, 0.6631], ["O", 0.3307, 0.6845, 0.6314], ["O", 0.9754, 0.0108, 0.6374], ["Zr", 0.4947, 0.5959, 0.8938], ["O", 0.3747, 0.4678, 0.9254], ["O", 0.9241, 0.2438, 0.7396], ["O", 0.6624, 0.8234, 0.6365], ["Mg", 0.5667, 0.7706, 0.8301], ["Zr", 0.1533, 0.1531, 0.7834], ["O", 0.0951, 0.0688, 0.7416], ["O", 0.8848, 0.5571, 0.6953], ["O", 0.1783, 0.7833, 0.74], ["O", 0.2915, 0.9286, 0.9072], ["O", 0.8517, 0.9864, 0.9122], ["O", 0.2208, 0.7895, 0.6799], ["O", 0.035, 0.4984, 0.9613], ["Mg", 0.2992, 0.2799, 0.9362], ["O", 0.6804, 0.3503, 0.7913], ["O", 0.04, 0.548, 0.639], ["O", 0.6868, 0.6324, 0.9082], ["O", 0.4136, 0.1899, 0.7463], ["Zr", 0.6804, 0.5038, 0.8166], ["O", 0.1504, 0.8069, 0.9628], ["Mg", 0.2376, 0.6347, 0.8239], ["O", 0.4954, 0.4805, 0.6358], ["Zr", 0.2409, 0.7532, 0.8845], ["Zr", 0.0186, 0.6963, 0.6642], ["O", 0.8831, 0.215, 0.8634], ["O", 0.877, 0.649, 0.8011], ["Zr", 0.9713, 0.4047, 0.8834], ["O", 0.8736, 0.2658, 0.6807], ["O", 0.9544, 0.0033, 0.8571], ["Zr", 0.7793, 0.7987, 0.7783], ["O", 0.2874, 0.0718, 0.8555], ["Zr", 0.9784, 0.1738, 0.659], ["O", 0.4973, 0.9888, 0.6397], ["O", 0.3658, 0.5745, 0.8122], ["O", 0.4644, 0.386, 0.8024], ["O", 0.8516, 0.6686, 0.9597], ["O", 0.9495, 0.0065, 0.7938], ["O", 0.1648, 0.8736, 0.6354], ["O", 0.3341, 0.6532, 0.9622], ["O", 0.3527, 0.1702, 0.6388], ["O", 0.1425, 0.2571, 0.8187], ["O", 0.5954, 0.8295, 0.7865], ["Mg", 0.5688, 0.8746, 0.7465], ["O", 0.0063, 0.8416, 0.9122], ["Mg", 0.8081, 0.6646, 0.7171], ["Zr", 0.2123, 0.5392, 0.6597], ["O", 0.4736, 0.9227, 0.715], ["Mg", 0.6842, 0.4622, 0.89], ["Mg", 0.4699, 0.2104, 0.788], ["O", 0.6341, 0.0697, 0.9029], ["Zr", 0.0915, 0.9726, 0.8766], ["O", 0.1074, 0.2127, 0.696], ["Mg", 0.2961, 0.7278, 0.7143], ["Mg", 0.9707, 0.1608, 0.9377], ["Zr", 0.787, 0.2834, 0.7678], ["Mg", 0.9897, 0.6261, 0.9416], ["O", 0.104, 0.8095, 0.8583], ["O", 0.3118, 0.1433, 0.9614], ["O", 0.1278, 0.5261, 0.6988], ["O", 0.7152, 0.2987, 0.7267], ["Zr", 0.2914, 0.9411, 0.8252], ["O", 0.4191, 0.6525, 0.7407], ["O", 0.8332, 0.1932, 0.7994], ["Zr", 0.2089, 0.5134, 0.9348], ["O", 0.8263, 0.4138, 0.9087], ["O", 0.685, 0.8107, 0.9608], ["O", 0.6824, 0.6864, 0.6915], ["Zr", 0.8106, 0.8255, 0.6632], ["Mg", 0.6304, 0.0213, 0.8011], ["Zr", 0.2822, 0.2343, 0.7194], ["O", 0.7696, 0.9133, 0.7432], ["O", 0.5514, 0.2786, 0.9066], ["Mg", 0.495, 0.8092, 0.6535], ["O", 0.1514, 0.3501, 0.6387], ["O", 0.4357, 0.3905, 0.6963], ["Zr", 0.5085, 0.3422, 0.6585], ["O", 0.7798, 0.506, 0.8524], ["O", 0.8419, 0.0032, 0.6853], ["O", 0.9721, 0.8258, 0.6892], ["O", 0.6383, 0.6122, 0.7571], ["O", 0.0548, 0.3333, 0.9102], ["Mg", 0.1097, 0.9013, 0.722], ["Zr", 0.8134, 0.8016, 0.9336], ["Mg", 0.4923, 0.5957, 0.7056], ["O", 0.8227, 0.1574, 0.633], ["O", 0.1575, 0.3113, 0.9594], ["O", 0.863, 0.698, 0.6378], ["Mg", 0.3941, 0.1248, 0.8908]]}, "structure_after_r2scan": {"lattice_angstrom": [[9.567, 5.524, 0.0], [-9.567, 5.524, 0.0], [0.0, 0.0, 46.965]], "sites_fractional": [["Ga", 0.0056, 0.5079, 0.5991], ["Ga", 0.1674, 0.841, 0.5968], ["Ga", 0.9989, 0.0028, 0.5981], ["Ga", 0.168, 0.3391, 0.5979], ["Ga", 0.3339, 0.6723, 0.5935], ["Ga", 0.3361, 0.17, 0.5981], ["Ga", 0.5007, 0.5031, 0.5971], ["Ga", 0.6688, 0.8361, 0.5971], ["Ga", 0.5011, 0.0008, 0.5988], ["Ga", 0.6689, 0.3388, 0.5975], ["Ga", 0.837, 0.6718, 0.5979], ["Ga", 0.8322, 0.168, 0.5948], ["N", 0.1656, 0.6734, 0.5829], ["N", 0.3375, 0.0048, 0.5841], ["N", 0.1686, 0.171, 0.5853], ["N", 0.3334, 0.502, 0.5833], ["N", 0.5046, 0.8393, 0.5831], ["N", 0.5008, 0.3355, 0.5835], ["N", 0.6691, 0.6686, 0.584], ["N", 0.8339, 0.0013, 0.5827], ["N", 0.6639, 0.169, 0.5838], ["N", 0.8379, 0.505, 0.5848], ["N", 0.0003, 0.839, 0.5834], ["N", 0.0023, 0.34, 0.584], ["Ga", 0.1654, 0.6673, 0.5418], ["Ga", 0.3344, 0.0008, 0.5425], ["Ga", 0.167, 0.1671, 0.5429], ["Ga", 0.3333, 0.4993, 0.5419], ["Ga", 0.5017, 0.8354, 0.5418], ["Ga", 0.5, 0.3332, 0.5423], ["Ga", 0.6673, 0.6669, 0.5424], ["Ga", 0.8335, 0.9996, 0.5418], ["Ga", 0.6653, 0.1666, 0.5423], ["Ga", 0.8344, 0.5009, 0.5428], ["Ga", 0.9998, 0.8341, 0.5422], ["Ga", 0.0009, 0.3352, 0.5424], ["N", 0.0, 0.5, 0.5285], ["N", 0.1667, 0.8333, 0.5285], ["N", 0.0, 0.0, 0.5285], ["N", 0.1667, 0.3333, 0.5285], ["N", 0.3333, 0.6667, 0.5285], ["N", 0.3333, 0.1667, 0.5285], ["N", 0.5, 0.5, 0.5285], ["N", 0.6667, 0.8333, 0.5285], ["N", 0.5, 0.0, 0.5285], ["N", 0.6667, 0.3333, 0.5285], ["N", 0.8333, 0.6667, 0.5285], ["N", 0.8333, 0.1667, 0.5285], ["Ga", 0.0, 0.5, 0.4868], ["Ga", 0.1667, 0.8333, 0.4868], ["Ga", 0.0, 0.0, 0.4868], ["Ga", 0.1667, 0.3333, 0.4868], ["Ga", 0.3333, 0.6667, 0.4868], ["Ga", 0.3333, 0.1667, 0.4868], ["Ga", 0.5, 0.5, 0.4868], ["Ga", 0.6667, 0.8333, 0.4868], ["Ga", 0.5, 0.0, 0.4868], ["Ga", 0.6667, 0.3333, 0.4868], ["Ga", 0.8333, 0.6667, 0.4868], ["Ga", 0.8333, 0.1667, 0.4868], ["N", 0.1667, 0.6667, 0.4732], ["N", 0.3333, 1.0, 0.4732], ["N", 0.1667, 0.1667, 0.4732], ["N", 0.3333, 0.5, 0.4732], ["N", 0.5, 0.8333, 0.4732], ["N", 0.5, 0.3333, 0.4732], ["N", 0.6667, 0.6667, 0.4732], ["N", 0.8333, 1.0, 0.4732], ["N", 0.6667, 0.1667, 0.4732], ["N", 0.8333, 0.5, 0.4732], ["N", 0.0, 0.8333, 0.4732], ["N", 1.0, 0.3333, 0.4732], ["Ga", 0.1667, 0.6667, 0.4315], ["Ga", 0.3333, 1.0, 0.4315], ["Ga", 0.1667, 0.1667, 0.4315], ["Ga", 0.3333, 0.5, 0.4315], ["Ga", 0.5, 0.8333, 0.4315], ["Ga", 0.5, 0.3333, 0.4315], ["Ga", 0.6667, 0.6667, 0.4315], ["Ga", 0.8333, 1.0, 0.4315], ["Ga", 0.6667, 0.1667, 0.4315], ["Ga", 0.8333, 0.5, 0.4315], ["Ga", 0.0, 0.8333, 0.4315], ["Ga", 1.0, 0.3333, 0.4315], ["N", 0.0, 0.5, 0.4179], ["N", 0.1667, 0.8333, 0.4179], ["N", 0.0, 0.0, 0.4179], ["N", 0.1667, 0.3333, 0.4179], ["N", 0.3333, 0.6667, 0.4179], ["N", 0.3333, 0.1667, 0.4179], ["N", 0.5, 0.5, 0.4179], ["N", 0.6667, 0.8333, 0.4179], ["N", 0.5, 0.0, 0.4179], ["N", 0.6667, 0.3333, 0.4179], ["N", 0.8333, 0.6667, 0.4179], ["N", 0.8333, 0.1667, 0.4179], ["Ga", 0.0, 0.5, 0.3762], ["Ga", 0.1667, 0.8333, 0.3762], ["Ga", 0.0, 0.0, 0.3762], ["Ga", 0.1667, 0.3333, 0.3762], ["Ga", 0.3333, 0.6667, 0.3762], ["Ga", 0.3333, 0.1667, 0.3762], ["Ga", 0.5, 0.5, 0.3762], ["Ga", 0.6667, 0.8333, 0.3762], ["Ga", 0.5, 0.0, 0.3762], ["Ga", 0.6667, 0.3333, 0.3762], ["Ga", 0.8333, 0.6667, 0.3762], ["Ga", 0.8333, 0.1667, 0.3762], ["N", 0.1667, 0.6667, 0.3626], ["N", 0.3333, 1.0, 0.3626], ["N", 0.1667, 0.1667, 0.3626], ["N", 0.3333, 0.5, 0.3626], ["N", 0.5, 0.8333, 0.3626], ["N", 0.5, 0.3333, 0.3626], ["N", 0.6667, 0.6667, 0.3626], ["N", 0.8333, 1.0, 0.3626], ["N", 0.6667, 0.1667, 0.3626], ["N", 0.8333, 0.5, 0.3626], ["N", 0.0, 0.8333, 0.3626], ["N", 1.0, 0.3333, 0.3626], ["H", 0.3333, 1.0, 0.3409], ["H", 0.1667, 0.1667, 0.3409], ["H", 0.3333, 0.5, 0.3409], ["H", 0.5, 0.8333, 0.3409], ["H", 0.6667, 0.6667, 0.3409], ["H", 0.6667, 0.1667, 0.3409], ["H", 0.8333, 0.5, 0.3409], ["H", 0.0, 0.8333, 0.3409], ["H", 1.0, 0.3333, 0.3409], ["Ga", 0.003, 0.4944, 0.9989], ["Ga", 0.1617, 0.8232, 0.0016], ["Ga", 0.9981, 0.9959, 0.9988], ["Ga", 0.1602, 0.3252, 0.9987], ["Ga", 0.3304, 0.6647, 0.9996], ["Ga", 0.331, 0.164, 0.9998], ["Ga", 0.4987, 0.4993, 0.0067], ["Ga", 0.6682, 0.8319, 0.9981], ["Ga", 0.5008, 0.9991, 0.0066], ["Ga", 0.6646, 0.3286, 0.9997], ["Ga", 0.8345, 0.6627, 0.999], ["Ga", 0.8301, 0.1664, 0.9961], ["N", 0.166, 0.662, 0.0151], ["N", 0.3314, 0.9965, 0.0136], ["N", 0.1646, 0.1624, 0.0137], ["N", 0.3292, 0.4951, 0.0135], ["N", 0.5012, 0.8309, 0.0132], ["N", 0.4973, 0.3306, 0.0138], ["N", 0.6679, 0.6647, 0.0137], ["N", 0.8325, 0.0003, 0.0122], ["N", 0.6677, 0.1644, 0.0145], ["N", 0.8329, 0.4951, 0.0127], ["N", 0.9976, 0.8304, 0.0141], ["N", 0.9966, 0.3266, 0.0134], ["Ga", 0.1658, 0.6654, 0.0556], ["Ga", 0.3316, 0.9995, 0.0558], ["Ga", 0.1654, 0.1661, 0.0548], ["Ga", 0.3304, 0.4986, 0.0555], ["Ga", 0.5005, 0.8315, 0.0555], ["Ga", 0.4998, 0.3317, 0.0558], ["Ga", 0.6691, 0.6683, 0.0556], ["Ga", 0.834, 0.0015, 0.0539], ["Ga", 0.6696, 0.1679, 0.0558], ["Ga", 0.8343, 0.5, 0.0544], ["Ga", 0.9992, 0.8336, 0.0551], ["Ga", 0.9991, 0.3322, 0.0544], ["N", 0.0, 0.5, 0.0689], ["N", 0.1667, 0.8333, 0.0689], ["N", 0.0, 0.0, 0.0689], ["N", 0.1667, 0.3333, 0.0689], ["N", 0.3333, 0.6667, 0.0689], ["N", 0.3333, 0.1667, 0.0689], ["N", 0.5, 0.5, 0.0689], ["N", 0.6667, 0.8333, 0.0689], ["N", 0.5, 0.0, 0.0689], ["N", 0.6667, 0.3333, 0.0689], ["N", 0.8333, 0.6667, 0.0689], ["N", 0.8333, 0.1667, 0.0689], ["Ga", 0.0, 0.5, 0.1106], ["Ga", 0.1667, 0.8333, 0.1106], ["Ga", 0.0, 0.0, 0.1106], ["Ga", 0.1667, 0.3333, 0.1106], ["Ga", 0.3333, 0.6667, 0.1106], ["Ga", 0.3333, 0.1667, 0.1106], ["Ga", 0.5, 0.5, 0.1106], ["Ga", 0.6667, 0.8333, 0.1106], ["Ga", 0.5, 0.0, 0.1106], ["Ga", 0.6667, 0.3333, 0.1106], ["Ga", 0.8333, 0.6667, 0.1106], ["Ga", 0.8333, 0.1667, 0.1106], ["N", 0.1667, 0.6667, 0.1242], ["N", 0.3333, 1.0, 0.1242], ["N", 0.1667, 0.1667, 0.1242], ["N", 0.3333, 0.5, 0.1242], ["N", 0.5, 0.8333, 0.1242], ["N", 0.5, 0.3333, 0.1242], ["N", 0.6667, 0.6667, 0.1242], ["N", 0.8333, 1.0, 0.1242], ["N", 0.6667, 0.1667, 0.1242], ["N", 0.8333, 0.5, 0.1242], ["N", 0.0, 0.8333, 0.1242], ["N", 1.0, 0.3333, 0.1242], ["Ga", 0.1667, 0.6667, 0.1659], ["Ga", 0.3333, 1.0, 0.1659], ["Ga", 0.1667, 0.1667, 0.1659], ["Ga", 0.3333, 0.5, 0.1659], ["Ga", 0.5, 0.8333, 0.1659], ["Ga", 0.5, 0.3333, 0.1659], ["Ga", 0.6667, 0.6667, 0.1659], ["Ga", 0.8333, 1.0, 0.1659], ["Ga", 0.6667, 0.1667, 0.1659], ["Ga", 0.8333, 0.5, 0.1659], ["Ga", 0.0, 0.8333, 0.1659], ["Ga", 1.0, 0.3333, 0.1659], ["N", 0.0, 0.5, 0.1795], ["N", 0.1667, 0.8333, 0.1795], ["N", 0.0, 0.0, 0.1795], ["N", 0.1667, 0.3333, 0.1795], ["N", 0.3333, 0.6667, 0.1795], ["N", 0.3333, 0.1667, 0.1795], ["N", 0.5, 0.5, 0.1795], ["N", 0.6667, 0.8333, 0.1795], ["N", 0.5, 0.0, 0.1795], ["N", 0.6667, 0.3333, 0.1795], ["N", 0.8333, 0.6667, 0.1795], ["N", 0.8333, 0.1667, 0.1795], ["Ga", 0.0, 0.5, 0.2212], ["Ga", 0.1667, 0.8333, 0.2212], ["Ga", 0.0, 0.0, 0.2212], ["Ga", 0.1667, 0.3333, 0.2212], ["Ga", 0.3333, 0.6667, 0.2212], ["Ga", 0.3333, 0.1667, 0.2212], ["Ga", 0.5, 0.5, 0.2212], ["Ga", 0.6667, 0.8333, 0.2212], ["Ga", 0.5, 0.0, 0.2212], ["Ga", 0.6667, 0.3333, 0.2212], ["Ga", 0.8333, 0.6667, 0.2212], ["Ga", 0.8333, 0.1667, 0.2212], ["N", 0.1667, 0.6667, 0.2348], ["N", 0.3333, 1.0, 0.2348], ["N", 0.1667, 0.1667, 0.2348], ["N", 0.3333, 0.5, 0.2348], ["N", 0.5, 0.8333, 0.2348], ["N", 0.5, 0.3333, 0.2348], ["N", 0.6667, 0.6667, 0.2348], ["N", 0.8333, 1.0, 0.2348], ["N", 0.6667, 0.1667, 0.2348], ["N", 0.8333, 0.5, 0.2348], ["N", 0.0, 0.8333, 0.2348], ["N", 1.0, 0.3333, 0.2348], ["H", 0.3333, 1.0, 0.2565], ["H", 0.1667, 0.1667, 0.2565], ["H", 0.3333, 0.5, 0.2565], ["H", 0.5, 0.8333, 0.2565], ["H", 0.6667, 0.6667, 0.2565], ["H", 0.6667, 0.1667, 0.2565], ["H", 0.8333, 0.5, 0.2565], ["H", 0.0, 0.8333, 0.2565], ["H", 1.0, 0.3333, 0.2565], ["Zr", 0.465, 0.6008, 0.777], ["O", 0.2773, 0.0582, 0.6998], ["Zr", 0.1703, 0.9684, 0.9398], ["O", 0.2422, 0.0641, 0.7947], ["O", 0.6515, 0.6833, 0.8088], ["O", 0.5308, 0.175, 0.6798], ["Zr", 0.5149, 0.1243, 0.723], ["Zr", 0.0333, 0.6853, 0.7682], ["O", 0.9286, 0.7733, 0.7479], ["O", 0.6186, 0.2773, 0.9635], ["O", 0.0007, 0.9874, 0.9593], ["O", 0.9461, 0.4877, 0.7557], ["O", 0.0784, 0.5561, 0.8528], ["O", 0.4688, 0.0698, 0.8139], ["O", 0.3272, 0.6492, 0.8982], ["Mg", 0.9695, 0.6492, 0.8366], ["O", 0.195, 0.1237, 0.9083], ["O", 0.1488, 0.7425, 0.8049], ["Zr", 0.9253, 0.4079, 0.7109], ["O", 0.6992, 0.9787, 0.8344], ["O", 0.0864, 0.6025, 0.9098], ["Zr", 0.9232, 0.0841, 0.7238], ["O", 0.2617, 0.3301, 0.7559], ["O", 0.8137, 0.1725, 0.9573], ["O", 0.4638, 0.4665, 0.864], ["O", 0.3409, 0.8202, 0.8476], ["O", 0.3944, 0.6568, 0.6826], ["Mg", 0.694, 0.1947, 0.6564], ["Zr", 0.7359, 0.9926, 0.8793], ["Zr", 0.9151, 0.1289, 0.8261], ["O", 0.603, 0.0836, 0.7605], ["Mg", 0.3332, 0.4002, 0.8313], ["O", 0.5941, 0.7885, 0.8738], ["O", 0.6668, 0.3413, 0.6368], ["Zr", 0.68, 0.2334, 0.9278], ["Zr", 0.3308, 0.9905, 0.6632], ["O", 0.3355, 0.6822, 0.6317], ["O", 0.9754, 0.0125, 0.637], ["Zr", 0.4868, 0.5967, 0.8942], ["O", 0.3669, 0.4696, 0.9259], ["O", 0.9191, 0.2448, 0.7404], ["O", 0.6635, 0.8251, 0.6364], ["Mg", 0.5599, 0.7731, 0.8308], ["Zr", 0.1461, 0.1589, 0.7821], ["O", 0.0859, 0.0628, 0.7405], ["O", 0.885, 0.5549, 0.6944], ["O", 0.1772, 0.7837, 0.7395], ["O", 0.2882, 0.9381, 0.9069], ["O", 0.8621, 0.9827, 0.9105], ["O", 0.2234, 0.7876, 0.679], ["O", 0.0284, 0.501, 0.961], ["Mg", 0.2861, 0.2808, 0.9367], ["O", 0.6744, 0.3566, 0.7902], ["O", 0.0424, 0.5471, 0.6386], ["O", 0.6793, 0.6296, 0.9085], ["O", 0.4093, 0.1934, 0.7463], ["Zr", 0.6734, 0.5085, 0.8143], ["O", 0.1495, 0.8097, 0.9628], ["Mg", 0.2331, 0.6452, 0.8252], ["O", 0.4918, 0.4786, 0.6354], ["Zr", 0.2331, 0.7587, 0.8852], ["Zr", 0.0215, 0.6956, 0.6636], ["O", 0.8821, 0.2174, 0.8624], ["O", 0.8728, 0.6635, 0.7993], ["Zr", 0.9681, 0.4054, 0.8827], ["O", 0.8696, 0.259, 0.6821], ["O", 0.9309, 0.9951, 0.8558], ["Zr", 0.7959, 0.8022, 0.7757], ["O", 0.2598, 0.078, 0.8555], ["Zr", 0.9777, 0.1741, 0.659], ["O", 0.4964, 0.9875, 0.6396], ["O", 0.3608, 0.5823, 0.816], ["O", 0.461, 0.3973, 0.8024], ["O", 0.8464, 0.6665, 0.9601], ["O", 0.9394, 0.0066, 0.7929], ["O", 0.1657, 0.8735, 0.6353], ["O", 0.3281, 0.6561, 0.962], ["O", 0.3532, 0.1696, 0.6384], ["O", 0.1316, 0.2578, 0.8179], ["O", 0.5483, 0.8188, 0.7866], ["Mg", 0.564, 0.8846, 0.7461], ["O", 0.0016, 0.833, 0.9135], ["Mg", 0.8086, 0.6612, 0.7153], ["Zr", 0.2163, 0.5386, 0.66], ["O", 0.4733, 0.9289, 0.713], ["Mg", 0.6753, 0.4609, 0.8884], ["Mg", 0.4613, 0.217, 0.7878], ["O", 0.6455, 0.0686, 0.9036], ["Zr", 0.0665, 0.9704, 0.8779], ["O", 0.1039, 0.2165, 0.6958], ["Mg", 0.2981, 0.7287, 0.714], ["Mg", 0.9665, 0.1598, 0.937], ["Zr", 0.7785, 0.2834, 0.7672], ["Mg", 0.9892, 0.6343, 0.9414], ["O", 0.0905, 0.8152, 0.859], ["O", 0.3082, 0.1466, 0.9612], ["O", 0.1259, 0.5253, 0.6983], ["O", 0.7106, 0.2996, 0.726], ["Zr", 0.2771, 0.9509, 0.8261], ["O", 0.4163, 0.6636, 0.7406], ["O", 0.8176, 0.1921, 0.7994], ["Zr", 0.2018, 0.5165, 0.9347], ["O", 0.8172, 0.4082, 0.9064], ["O", 0.6799, 0.8102, 0.9605], ["O", 0.6827, 0.6855, 0.6905], ["Zr", 0.8122, 0.825, 0.6627], ["Mg", 0.6093, 0.0212, 0.8018], ["Zr", 0.2779, 0.2385, 0.7199], ["O", 0.7659, 0.9191, 0.7443], ["O", 0.5443, 0.2727, 0.9048], ["Mg", 0.4966, 0.8096, 0.6545], ["O", 0.151, 0.3492, 0.6385], ["O", 0.4342, 0.3912, 0.6965], ["Zr", 0.506, 0.3428, 0.6588], ["O", 0.7699, 0.5144, 0.8505], ["O", 0.8421, 0.0007, 0.6851], ["O", 0.9742, 0.8245, 0.6883], ["O", 0.6381, 0.6274, 0.7545], ["O", 0.0535, 0.3356, 0.9097], ["Mg", 0.1101, 0.9045, 0.7211], ["Zr", 0.808, 0.7971, 0.9338], ["Mg", 0.4967, 0.598, 0.7076], ["O", 0.8245, 0.1641, 0.6331], ["O", 0.1496, 0.3121, 0.9596], ["O", 0.8652, 0.6983, 0.6372], ["Mg", 0.3735, 0.1338, 0.8898]]}, "definitions": "The barrier for holes is the channel's valence edge less the insulator's, and that for electrons is the insulator's conduction edge less the channel's. By our own rule, the glass's valence edge passes over one filled level for every 20 anions, which in oxides usually puts it 0.2 to 0.7 eV under the highest, and with nitrogen can put it further. Its conduction edge passes over up to as many empty levels that are spread over fewer than ten atoms.", "run_times": ["r²SCAN and HSE06 on the channel's crystal (4 atoms): 11 s on 16 vCPUs (Intel Xeon).", "melt, quench and vibrations of the glass with PET-MAD, 6 runs (104 atoms): 2,075 to 2,590 s each on 4 vCPUs (AMD EPYC).", "r²SCAN relaxation of the glass in the DFT code, 6 runs (104 atoms): 105 to 315 s each on 16 vCPUs (AMD EPYC, Intel Xeon).", "levels of the glass in the DFT code, once with HSE06 and twice with dielectric-dependent PBE0, 6 runs (104 atoms): 206 to 474 s each on 16 vCPUs (AMD EPYC, Intel Xeon).", "melt and quench of the insulator on the channel with PET-MAD, 10 runs (294 atoms): 621 to 2,118 s each on 16 vCPUs (AMD EPYC, Intel Xeon).", "r²SCAN relaxation of the stack in the DFT code, 10 runs (384 atoms): 362 to 664 s each on 16 vCPUs (AMD EPYC, Intel Xeon)."]}